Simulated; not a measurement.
{"formula": "UAs2", "space_group": "P4/nmm", "property": "magnetic ground state among collinear orders", "method": {"name": "r²SCAN", "program": "dft", "known_error": "On compounds of Ce, Yb and the actinides in our tests, it told rightly whether a magnet has a net moment or is an antiferromagnet in 29 of 41, and gave moments to 30 of 43 that have no magnetic order."}, "notes": ["The moments are spins alone, and a site's is that within a sphere whose radius is about 0.4 of its atom's shortest bond.", "A label such as As1 counts that element's sites, in the structure's order.", "The values with spin–orbit coupling rest on a further run, with no atom moved and the spins started along c. All the others leave it out.", "A partly filled 5f shell has several states in r²SCAN, and a calculation can end in one that is up to 0.1 eV per atom above the lowest, with another gap and another ranking of the magnetic orders. In our tests, r²SCAN's volumes for metals with moments on uranium ran from 4% too small to 7% too large.", "The moments on uranium are the spins alone, without the orbital moment, which opposes the spin and is usually as large or larger. The real moments on uranium, and their order, may be quite different, and in many such metals they vanish.", "The fillings of the 5f orbitals in these states weren't compared, so some of the difference between them may not be a coupling of the spins.", "DFT can miss strong correlation in the 5f bands of uranium, so the real states at the Fermi level may be quite different.", "r²SCAN can give a metal moments that are too large, or that the real one lacks, and can choose the wrong order."], "caution": "Some of these results are doubtful; see the notes after them.", "values": {"magnetic_order": "antiferromagnetic", "kind_of_order_is_decided_in_this_method": true, "net_moment_μB_per_formula_unit": 0.0, "site_moments_μB": {"U": [1.91, -1.91], "As1": [0.03, -0.03]}, "with_spin_orbit": {"sizes_of_spin_moments_μB": {"U": 1.69}}, "without_it_on_the_same_k_points": {"sizes_of_spin_moments_μB": {"U": 1.9}}, "list_of_orders_from_another_structure_or_filling": [{"order": "the ground state's order (spins opposed in half of the U–U pairs at 3.98 Å, half at 4.59 Å and half at 5.47 Å)", "energy_meV_per_magnetic_atom": -80}, {"order": "spins opposed in none of the U–U pairs at 3.98 Å, all at 4.59 Å and none at 5.47 Å", "energy_meV_per_magnetic_atom": -6.5}, {"order": "parallel spins", "energy_meV_per_magnetic_atom": 0}, {"order": "spins opposed in none of the U–U pairs at 3.98 Å, none at 4.59 Å and all at 5.47 Å", "energy_meV_per_magnetic_atom": 2.1}, {"order": "spins opposed in all of the U–U pairs at 3.98 Å, half at 4.59 Å and half at 5.47 Å", "energy_meV_per_magnetic_atom": 16.6}]}, "structure": {"origin_choice": 2, "cell": {"a": 3.987, "c": 8.269}, "sites": [["U", "2c", 0.25, 0.25, 0.2823], ["As", "2a", 0.75, 0.25, 0], ["As", "2c", 0.25, 0.25, 0.6387]], "relaxed_in": "r²SCAN", "starting_structure": "a measured one from the Crystallography Open Database"}, "measured": ["The measured magnetic order is antiferromagnetic, in ferromagnetic layers stacked up-up-down-down along c, by neutron diffraction (Olès, Journal de Physique, 1965).", "The measured ordered moment of its U atoms is 1.61 ± 0.11 μB, by neutron diffraction (Olès, Journal de Physique, 1965). In U the orbital moment opposes the spin and is often the larger, so the measured moment can't be compared with a calculated spin, and any nearness of the two is chance.", "A real order can be non-collinear, or repeat over a longer distance than any of the few arrangements that are calculated.", "An ordered moment that is measured by neutrons includes the orbital part, and in an antiferromagnet is lowered by zero-point fluctuations of the spins, while a calculated one is the spin within a sphere."], "ground_state": {"method": "r²SCAN", "program": "dft", "energy_above_hull_meV_per_atom": 0}, "notes_on_the_results": {"notes": ["By their coarse meshes of k-points, the list's energies can be several meV off.", "The runs in the list of orders had another structure, spin state or filling of the orbitals than the ground state, so their energies don't measure the coupling of its spins.", "Spins are opposed in half of the U–U pairs at 3.99 Å and in half at 4.57 Å. The spins form (100) layers 2.0 Å apart, two up and two down.", "This is the lowest state found from seven collinear starts. The list's distances and energies, per U, are from rougher runs with fewer k-points, on the structure to which parallel spins first relaxed. With the two compared states relaxed and with the full k-points, this state lies 52 meV per U below parallel spins. The list leaves out further states, from +3.5 up.", "Parallel spins gain 43 meV per U by a distortion that changes the crystal's symmetry, to which an opposed order led, and the comparison allows for that. Much of that gain may come from another filling of the f orbitals, and not from the atoms' moves.", "In its magnetic order, a distortion strains the crystal by up to 1.4% and shifts atoms by up to 0.05 Å, which is averaged out in the structure that is given."]}}